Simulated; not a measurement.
{"formula": "C16H6Cu2N16", "space_group": "P2_1/c", "property": "band gap and magnetic moments under pressure", "method": {"name": "r²SCAN+rVV10, from cells of slightly less and more volume with the shape and atoms relaxed, at 0 K", "program": "dft", "known_error": "In our tests of r²SCAN on nine mostly stiff crystals without moments, the gap's dE/d ln V was on average 1.0 eV from the measured one and its dE/dP 7 meV per GPa, though a soft crystal's error per GPa can be many times that, and those tests say nothing of a magnet's slopes."}, "notes": ["The remaining notes are on the crystal's structure and ground state.", "Without a U, the gap in r²SCAN+rVV10 of a compound with moments on an open d shell can be several times too narrow.", "r²SCAN+rVV10 can choose the wrong magnetic order, or give one to a crystal that really has none."], "caution": "The crystal's structure or ground state is in some doubt; see the notes after the results.", "structure": {"cell": {"a": 7.542, "b": 10.922, "c": 12.169, "beta": 112.35}, "sites": [["Cu", "4e", 0.1877, 0.0258, 0.2417], ["C", "4e", 0.0547, 0.5549, 0.5015], ["C", "4e", 0.1259, 0.7076, 0.3983], ["C", "4e", 0.1321, 0.0417, 0.6529], ["C", "4e", 0.2533, 0.7445, 0.0048], ["C", "4e", 0.2756, 0.695, 0.6091], ["C", "4e", 0.277, 0.2495, 0.9015], ["C", "4e", 0.4243, 0.1402, 0.0748], ["C", "4e", 0.42, 0.0505, 0.63], ["N", "4e", 0.023, 0.6084, 0.3978], ["N", "4e", 0.0189, 0.0412, 0.6966], ["N", "4e", 0.177, 0.5921, 0.6068], ["N", "4e", 0.2572, 0.1823, 0.3234], ["N", "4e", 0.2383, 0.0427, 0.5911], ["N", "4e", 0.2804, 0.1684, 0.9779], ["N", "4e", 0.4148, 0.5614, 0.8488], ["N", "4e", 0.4594, 0.6056, 0.3358], ["H", "4e", 0.1031, 0.7507, 0.8135], ["H", "4e", 0.3332, 0.6624, 0.0046], ["H", "4e", 0.3716, 0.7281, 0.6953]], "relaxed_in": "r²SCAN+rVV10", "starting_structure": "a measured one from the Crystallography Open Database"}, "values": {"gap_slope_with_pressure_meV_per_GPa": null, "gap_slope_with_log_volume_eV": null, "least_direct_gap_slope_with_log_volume_eV": null, "log_moment_slope_with_log_volume": null, "hydrostatic_bulk_modulus_GPa": null}, "ground_state": {"method": "r²SCAN+rVV10", "program": "dft", "energy_above_hull_meV_per_atom": 338, "band_gap_eV": 1.34, "magnetic_order": "antiferromagnetic"}, "notes_on_the_results": {"notes": ["Under pressure the structure rearranges, with atoms moving by up to 0.12 Å, so the numbers that follow may be far off, and don't count as results. With 2% less and more volume (steps of 0.02 in ln V), and the shape and atoms relaxed, in the same magnetic order, the pressure changes by +0.28 and −0.28 GPa, which is a bulk modulus of 14.0 GPa. Each 1% of volume changes a by −0.06%, b by 0.88% and c by 0.35%, and the angles too. The r²SCAN+rVV10 gap changes by −22 meV when squeezed and by +14 meV when stretched, so dE/d ln V is 0.89 eV and dE/dP is −63.3 meV per GPa. The least direct gap changes by −15 meV when squeezed and by +12 meV when stretched, so its dE/d ln V is 0.70 eV and its dE/dP is −49.6 meV per GPa. The integral of the spin density's size, which is 0.06 μB per atom, changes by −0.28% when squeezed and by +0.20% when stretched, so d ln m/d ln V is 0.12.", "The remaining notes are on the crystal's structure and ground state.", "The crystal's relaxation moved far from the starting structure."]}, "run_times": {"this_property": ["r²SCAN+rVV10 relaxation in a fixed cell, 9 runs (80 atoms, 54 k-points, spin-polarised): from 3.2 min (7 steps) to 16 min (8 steps) on 16 vCPUs, summing to 86 min.", "r²SCAN+rVV10 single point with band energies, 3 runs (80 atoms, 54 k-points, spin-polarised): from 2.2 min to 3.5 min (both of those: bands at 23 k-points) on 16 vCPUs (Intel Xeon), summing to 8.9 min.", "Together these used 25 vCPU-hours."]}}